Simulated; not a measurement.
{"formula": "Mn2PdPt5", "space_group": "Pbam", "property": "magnetocrystalline anisotropy and orbital moments", "method": {"name": "r²SCAN with spin–orbit coupling, in the projected form, by second variation, summed by tetrahedra, without the spins' canting", "program": "dft", "known_error": "On 20 ferromagnetic metals in our tests, given their measured structures and orders, it had the measured easy direction for 16 and the anisotropy constant within a factor of two for 10, but another order can reverse its sign. r²SCAN has no unique form for spins that can tilt. On 60 random magnets with small cells, in the DFT code but with smearing, older PAW data and coarser k-meshes, the spin–orbit part in its multicollinear form, which we trust less, differed from the projected form's by a median of 21%, and had the other sign for 6."}, "notes": ["The anisotropy field is 2K/M, the magnetic hardness is √(K/μ₀M²), and the bound on the energy product is for a coercivity as large as that field.", "With so heavy an element, second variation can be a third off a self-consistent result.", "The anisotropy is for 0 K, and includes the dipolar energy. We haven't tested the orbital moments against measurements.", "An element's sites are numbered as they come in the structure.", "The remaining notes are on the crystal's structure and ground state.", "r²SCAN can give a metal moments that are too large, or that the real one lacks, and can choose the wrong order."], "values": {"anisotropy_constant_MJ_per_m3": 0.72, "anisotropy_energy_meV_per_magnetic_atom": 0.27, "easy_axis": "a", "hard_axis": "c", "direction_is_clear_of_the_k_point_error": true, "anisotropy_field_T": 2.0, "magnetic_hardness_parameter": 1.04, "bound_on_the_energy_product_kJ_per_m3": 165, "spin_magnetisation_T": 0.91, "orbital_moments_μB": {"spins along a": {"Mn": 0.019, "Pd": 0.005, "Pt1": 0.014, "Pt2": 0.026, "Pt3": 0.028}, "spins along b": {"Mn": 0.019, "Pd": 0.004, "Pt1": 0.028, "Pt2": 0.024, "Pt3": 0.021}}}, "structure": {"cell": {"a": 5.525, "b": 11.045, "c": 3.908}, "sites": [["Mn", "4g", 0.2476, 0.1247, 0], ["Pd", "2b", 0, 0, 0.5], ["Pt", "2d", 0, 0.5, 0.5], ["Pt", "4g", 0.2478, 0.3746, 0], ["Pt", "4h", 0.0048, 0.7495, 0.5]], "relaxed_in": "r²SCAN", "starting_structure": "a calculated one from the Alexandria database"}, "ground_state": {"method": "r²SCAN", "program": "dft", "energy_above_hull_meV_per_atom": 0, "magnetic_order": "ferromagnetic"}, "notes_on_the_results": {"notes": ["Spin–orbit coupling is added to the collinear state by second variation. In r²SCAN the spin moments within atomic spheres are Mn 4.07, Pd 0.25, Pt1 0.20, Pt2 0.21, Pt3 0.21 μB.", "The easiest direction is a. Spins along b cost 0.268 meV per magnetic atom more, and along c, the hardest, 0.878. The barrier between the first two is K = 0.72 MJ/m³, to within about 0.10 from the k-points and how they are summed.", "In meV per magnetic atom, the energy along b less that along a is made of +0.282 from spin–orbit coupling in second variation with smearing, −0.014 from removing the smearing and +0.000 from the dipolar fields between the atoms (without a sample's shape). Half the change in each element's spin–orbit energy is Mn −0.011, Pd −0.066, Pt +0.254. That splits what two elements cause together equally between them, and would add up to the first part if second order were exact. Here the shares add up to +0.177, which is far from it, so they are at best a rough guide to which element causes the anisotropy.", "Orbital moments are means over a site's atoms, projected on orthogonalised (Löwdin) atomic orbitals, in second variation, and positive where parallel to the atom's spin.", "The dipolar part is summed over the spin density of the run without spin–orbit coupling. It leaves out each atom's field on itself, taking an atom to be all the points that lie nearest to it.", "In its projected form, r²SCAN sees the spin density only along the direction that is being tested, so a tilt of the spins away from that direction has no exchange field. Symmetry lets the spins cant when they lie along some of these directions. The projected form leaves out the energy of that canting, which can exceed the whole anisotropy, and reverse its sign.", "The finest k-mesh has 5,832 points. The directions' energies are summed on it by tetrahedra, which have no smearing but converge more slowly with the k-mesh. The density, the spin and orbital moments and the elements' shares have a Gaussian smearing of 0.1 eV. The PAW data and the cutoff, of 627 eV, are the defaults of the DFT code."]}, "run_times": {"this_property": ["r²SCAN single point (16 atoms, 216 k-points, spin-polarised): 3.1 min on 8 vCPUs (Intel Xeon).", "NumPy and SciPy, dipolar sum over the spin density: 37 s on 8 vCPUs (Intel Xeon).", "r²SCAN single point with force-theorem magnetic anisotropy, continued from the converged state, 2 runs (16 atoms, 216 k-points, spin-polarised): 15 min (1,728-point k-mesh for the non-self-consistent bands) and 28 min (5,832-point k-mesh for the non-self-consistent bands) on 8 vCPUs (Intel Xeon).", "Together these used 6.2 vCPU-hours."]}}